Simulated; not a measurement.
{"formula": "Hg2P3Cl", "space_group": "C2/c", "property": "point defect", "of": {"defect": "interstitial H"}, "method": {"name": "r²SCAN supercell at one k-point, searched from several starting structures in PBEsol, corrected for its size, and set against HSE06's band edges", "program": "VASP 6.6.1, with our DFT code for the band edges and the permittivity, and pydefect 0.10.1 for the correction"}, "notes": ["Charges from +1 to −1 were calculated, in a supercell of 48 atoms whose images lie 10.2 Å apart. There, at one mean-value k-point, away from Γ, VASP relaxed 14 defect structures with PBEsol, and then, with r²SCAN, the best at each charge that the defect held. A relaxation stops, often at its first step in the second functional, once it is predicted to gain under 4 meV more in the first or 8 meV in the second, and that gain is counted. One that runs out of steps may have up to 50 meV left. The size correction (after Kumagai and Oba) uses a static permittivity of 17 to 22 by axis.", "H₂ is taken as no richer than at 1000 K and 1 bar, and all else is at 0 K. Steam and hydrogen's other gaseous compounds are counted only as solids at 0 K, so in a crystal that hydrogen reduces easily the true formation energy is higher.", "Only its likeliest places were calculated, so a lower one may have been missed. Only the nearest neighbours are listed, so longer bonds may be left out.", "The remaining notes are on the crystal's structure and ground state.", "The gap in r²SCAN is typically 20 to 30% too narrow, by our tests."], "structure": {"cell": {"a": 7.902, "b": 8.888, "c": 7.697, "beta": 97.99}, "sites": [["Hg", "8f", 0.2238, 0.1352, 0.1673], ["P", "4e", 0, 0.306, 0.25], ["P", "8f", 0.117, 0.4426, 0.4736], ["Cl", "4e", 0, 0.8722, 0.25]], "relaxed_in": "r²SCAN", "starting_structure": "a calculated one from the Materials Project"}, "values": {"host_band_gap_eV": 1.74, "stable_charges": [1, -1], "transition_levels": [{"charges": "+1/-1", "above_valence_band_eV": 1.48, "below_conduction_band_eV": 0.26}], "formation_energy_with_fermi_level_at_valence_band_top_eV": {"+1": 0.12, "-1": 3.09}, "formation_energy_with_fermi_level_in_mid_gap_eV": 0.99, "growth_for_these_energies": {"favours_the_defect": "most", "chemical_potentials_from_elements_at_0_K_eV": {"H": -0.71}, "in_equilibrium_with": ["H₂ gas at 1000 K and 1 bar"]}}, "ground_state": {"method": "r²SCAN", "program": "our DFT code", "energy_above_hull_meV_per_atom": 0, "magnetic_order": "none"}, "notes_on_the_results": {"notes": ["Aligned by the mean electrostatic potential, HSE06's valence-band top lies 0.23 eV below r²SCAN's, and its conduction-band bottom 0.13 eV above r²SCAN's, whose gap is 1.39 eV with the supercell's settings. These values leave out spin–orbit coupling, which hardly changes the ground state's gap. Unless it is said below, a deep level stays put while those edges move, so its depth changes by that edge's shift.", "The level (+1/−1) takes more than one electron at once (negative U), and there the charge 0 lies 0.24 eV higher by a hydrogen-like estimate.", "At a charge of +1, it has 1 P at 1.42 Å. At a charge of −1, it has 1 P at 1.46 Å.", "H is bonded at −1 as it is at +1, so it isn't a hydride there, and the two electrons are on the host."], "on_the_method": {"known_error": "This sort of defect wasn't checked systematically, but donors' levels deeper than 0.1 eV were 0.4 eV from measured ones on average, and anion vacancies' 0.6 eV; formation energies were 0.5 eV off for Schottky and Frenkel pairs, nearly all in halides, and a like calculation of neutral oxygen vacancies was 0.8 eV off."}}, "run_times": {"this_property": ["Our DFT code, r²SCAN single point (12 atoms, 36 k-points): 8 s on 4 vCPUs (AMD EPYC).", "Our DFT code, r²SCAN single point (12 atoms, 192 k-points): 7 s on 16 vCPUs (AMD EPYC).", "Our DFT code, HSE06 single point with band energies (12 atoms, 63 k-points, bands at 3 k-points): 2.4 min on 16 vCPUs (AMD EPYC).", "Our DFT code, r²SCAN single point with band energies (12 atoms, 75 k-points, bands at 4 k-points): 11 s on 4 vCPUs (AMD EPYC).", "Our DFT code, r²SCAN DFPT Γ-point phonons, permittivity and Born charges with their ground state (12 atoms, 60 k-points, further k-points of its own for the field's response): 69 s on 16 vCPUs (Intel Xeon).", "pydefect, finite-size charge corrections, 14 runs: 2 s each on 4 vCPUs (Intel Xeon), summing to 28 s.", "Its runs, timed or not, include those on the perfect crystal, and any on an element, but not those behind its hull of competing phases."]}}